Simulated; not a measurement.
{"formula": "CsYBeF6", "space_group": "P2_1/m", "property": "spin–orbit splittings at the band edges", "method": {"name": "r²SCAN with spin–orbit coupling", "program": "dft", "known_error": "In our tests on 11 semiconductors with no atom heavier than tellurium, r²SCAN's split-off energies were typically 5% under the measured ones (in Carrier and Wei, arXiv:cond-mat/0403409), while its gaps are usually too narrow, and its spin splittings have had only one test against measurement (Sakano et al., arXiv:1205.3005)."}, "notes": ["The bands, and so the gap, were made self-consistent with spin–orbit coupling, with no atom moved.", "The crystal has an inversion, which with time reversal keeps every level twofold, so no band's spins are split.", "Coordinates of k are in the reciprocal axes of the conventional cell.", "The remaining notes are on the crystal's structure and ground state.", "The gap of a halide in r²SCAN is typically 25 to 35% too narrow, by our tests."], "structure": {"cell": {"a": 6.595, "b": 5.892, "c": 7.535, "beta": 115.39}, "sites": [["Cs", "2e", 0.1084, 0.25, 0.2282], ["Y", "2e", 0.407, 0.25, 0.8237], ["Be", "2e", 0.7654, 0.25, 0.5298], ["F", "2e", 0.0164, 0.25, 0.6814], ["F", "2e", 0.624, 0.25, 0.6494], ["F", "4f", 0.2864, 0.5381, 0.604], ["F", "4f", 0.3163, 0.5003, 0.0073]], "relaxed_in": "r²SCAN", "starting_structure": "a guess, made by putting other elements into another crystal's structure, and relaxing or resizing it with learned potentials"}, "values": {"r²SCAN_gap_without_the_coupling_eV": 8.41, "r²SCAN_gap_with_the_coupling_eV": 8.41, "valence_top_at": "near k = (0, 0.17, 0.5)", "conduction_bottom_at": "Γ", "valence_spin_splitting_meV": 0, "valence_spin_splitting_coefficient_α_eV_Å": 0, "conduction_spin_splitting_meV": 0, "conduction_spin_splitting_coefficient_α_eV_Å": 0}, "ground_state": {"method": "r²SCAN", "program": "dft", "energy_above_hull_meV_per_atom": 0, "magnetic_order": "none"}, "notes_on_the_results": {"notes": ["Without the coupling, neither edge is a threefold level that lies clear of the other bands, so no split-off energy is given."]}, "run_times": {"this_property": ["r²SCAN+SOC single point with band energies (18 atoms, 36 k-points, with a search for the band edges over many further k-points): 10 s on 16 vCPUs (AMD EPYC)."]}}